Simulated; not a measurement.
{"formula": "Ag2Ga2SeS3", "space_group": "C2", "property": "self-trapping of a carrier as a small polaron", "of": {"carrier": "hole"}, "method": {"name": "r²SCAN supercell at one k-point, searched from several distortions in PBEsol, with the carrier's self-interaction avoided by taking its energy from an orbital of the distorted, neutral cell and its forces from a run with a twentieth of it", "program": "VASP 6.6.1, with our DFT code for the permittivities", "known_error": "In 34 cases in oxides and halides, of which only three were free holes, it agreed with measurement on whether a carrier traps itself."}, "notes": ["A starting distortion around a single atom was calculated for Ag, S and Se, and for no other element.", "Only a few of the crystal's bonds and sites were distorted, so a trap elsewhere isn't ruled out.", "The remaining notes are on the crystal's structure and ground state.", "r²SCAN puts Cu's and Ag's filled d levels too high, so such a compound's gap is typically 0.6 to 1.1 eV too narrow, and can close."], "values": {"trapping_energy_eV": 0.0}, "structure": {"cell": {"a": 11.988, "b": 5.763, "c": 5.877, "beta": 118.54}, "sites": [["Ag", "4c", 0.135, 0, 0.871], ["Ga", "4c", 0.126, 0.4825, 0.3803], ["Se", "2a", 0, 0.7101, 0], ["S", "2b", 0, 0.2732, 0.5], ["S", "4c", 0.249, 0.2322, 0.2919]], "relaxed_in": "r²SCAN", "starting_structure": "a calculated one from the Materials Project"}, "ground_state": {"method": "r²SCAN", "program": "our DFT code", "energy_above_hull_meV_per_atom": 3, "magnetic_order": "none"}, "notes_on_the_results": {"notes": ["The supercell has 48 atoms, and its images lie 10.6 Å apart. In that cell, at one mean-value k-point, away from Γ, VASP relaxed seven starting distortions with PBEsol, in which none bound the hole, and then the likeliest of them with r²SCAN. In r²SCAN, at that k-point, the undistorted cell's highest filled orbital is 45% on Ag, 35% on S and 17% on Se, counting only what lies within spheres about the atoms.", "No self-trapped hole was found. From the likeliest starting structure it spread too far to count as localised in both functionals, even when the forces that it exerts on the atoms were artificially increased. So the trapping energy is given as 0. A large polaron, wider than the cell, isn't ruled out."]}, "run_times": {"this_property": ["Our DFT code, r²SCAN single point (8 atoms, 60 k-points): 12 s on 4 vCPUs (AMD EPYC).", "Our DFT code, r²SCAN DFPT Γ-point phonons, permittivity and Born charges with their ground state (8 atoms, 128 k-points, 726-point k-mesh for the density and further k-points of its own for the field's response): 2.3 min on 16 vCPUs (AMD EPYC).", "pydefect, finite-size charge corrections, 2 runs: 3 s each on 4 vCPUs (AMD EPYC)."]}}